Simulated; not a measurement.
{"formula": "Sr2CaWO6", "space_group": "P2_1/c", "property": "point defect", "of": {"defect": "O vacancy", "site": ["O", "4e", 0.2691, 0.7325, 0.4524]}, "method": {"name": "DD-RSH-CAM supercell at one k-point, with the atoms held where r²SCAN left them after a search in PBEsol, and corrected for its size, with a higher spin's energy counted from its closed shell's by a second code", "program": "VASP 6.6.1, with our DFT code for the band gap and the permittivities, our DFT code for the energy of a higher spin against its closed shell, and pydefect 0.10.1 for the correction", "known_error": "Seven anion vacancies' levels were 0.2 eV from measured ones on average. None of those checks against measurement had a state whose energy was counted from its closed shell's by a second code, as one is here."}, "notes": ["Charges from +2 to 0 were calculated, in a supercell of 80 atoms whose images lie 11.5 Å apart. There, at one mean-value k-point, away from Γ, VASP relaxed nine defect structures with PBEsol, and then, with r²SCAN, the best at each charge that the defect held. A relaxation stops, often at its first step in the second functional, once it is predicted to gain under 4 meV more in the first or 8 meV in the second, and that gain is counted. One that runs out of steps may have up to 50 meV left. The size correction (after Kumagai and Oba) uses a static permittivity of 19 to 21 by axis. Of three sites it is on the one that is lowest at a charge of +2, by 0.00 and 0.06 eV in PBEsol. Its other charges were started only there, and on another site its levels may differ.", "The remaining notes are on the crystal's structure and ground state.", "In a wide-gap oxide of Ti, V, Nb, Ta, Mo or W, the gap in r²SCAN is typically 0 to 15% below the measured edge of absorption, by our tests."], "caution": "Some of these results are doubtful; see the notes after them.", "values": {"host_band_gap_eV": 6.0, "stable_charges": [2, 1, 0], "further_charges_may_be_stable": true, "transition_levels": [{"charges": "+2/+1", "above_valence_band_eV": 4.63, "below_conduction_band_eV": 1.37}, {"charges": "+1/0", "above_valence_band_eV": 4.87, "below_conduction_band_eV": 1.13}]}, "structure": {"cell": {"a": 5.759, "b": 5.876, "c": 10.026, "beta": 125.22}, "sites": [["Sr", "4e", 0.2391, 0.0426, 0.7485], ["Ca", "2a", 0, 0, 0], ["W", "2d", 0.5, 0, 0.5], ["O", "4e", 0.1918, 0.1874, 0.4602], ["O", "4e", 0.2691, 0.7325, 0.4524], ["O", "4e", 0.3557, 0.0271, 0.2733]], "relaxed_in": "r²SCAN", "starting_structure": "a measured one from the Crystallography Open Database"}, "ground_state": {"method": "r²SCAN", "program": "our DFT code", "energy_above_hull_meV_per_atom": 0, "magnetic_order": "none"}, "notes_on_the_results": {"notes": ["VASP then ran DD-RSH-CAM on three of the defect's structures and on the perfect cell, with the atoms held. Those are the states that were stable in r²SCAN or might become so, and the hybrid hasn't tested any other charge. The valence-band top is the perfect cell's highest level, moved by r²SCAN's step from its k-point to the true top, and the gap of 6.0 eV is DD-RSH-CAM's by our DFT code. These values leave out spin–orbit coupling, which narrows the ground state's gap by 0.04 eV. DD-RSH-CAM's share of exact exchange falls from 100% at short range to 25% at long range, which is the inverse of the crystal's electronic permittivity, and is half way between at 0.3 Å. Where a band edge is made of d levels whose shell isn't full, DD-RSH-CAM's gap can be far too wide: by 1 to 3 eV in the monoxides from MnO to NiO (Liu et al., 2020, J. Phys.: Condens. Matter 32, 015502). In our tests it is 0.7 eV too wide in TiO₂, whose shell is empty, and in LiCoO₂, whose cobalt has no moment, it is 6.5 eV where HSE06 gives 4.2.", "As the Fermi level rises through the gap, the defect's charge goes from +2 to +1, then 0. (+2/+1) lies 4.63 eV above the valence-band top and 1.37 eV below the conduction-band bottom. (+1/0) lies 4.87 eV above the valence-band top and 1.13 eV below the conduction-band bottom. No negative state was found to be stable in the gap.", "Counting from the valence-band top, the study from r²SCAN's energies, in HSE06's gap of 4.6 eV, has (+2/+1) at 3.57 eV; (+1/0) at 4.18 eV. That puts (+2/+1) 1.06 eV and (+1/0) 0.45 eV below HSE06's conduction-band bottom.", "At a charge of +2, its nearest W (at first 1.93 Å away) moves about 0.25 Å outwards, and its nearest Ca (at first 2.31 Å away) moves about 0.1 Å outwards. At a charge of +1, with one unpaired electron and 46% of the atoms' spin on one W, its nearest W (at first 1.93 Å away) moves about 0.1 Å outwards, and its nearest Ca (at first 2.31 Å away) moves by under 0.05 Å on average. At a charge of 0, with two unpaired electrons and 53% of the atoms' spin on one W, its nearest W (at first 1.93 Å away) moves about 0.05 Å outwards, and its nearest Ca (at first 2.31 Å away) moves about 0.05 Å outwards.", "Where a closed shell's last filled and first empty orbitals lay close in energy and were at least partly localised, our DFT code relaxed it in r²SCAN both without spin and as a triplet. For the charge of 0, where they lay 0.58 eV apart, the triplet was then relaxed in VASP too, and there it lies 0.02 eV lower than the closed shell, and so takes its place. So the spin at 0 is unsure in r²SCAN. Our DFT code then ran DD-RSH-CAM on both spins, each held at its own structure in r²SCAN. The higher spin's energy is VASP's for the closed shell plus our DFT code's difference, and its atoms' spins are our DFT code's, by Hirshfeld's partition. In DD-RSH-CAM the triplet at 0 is 0.22 eV lower than the closed shell, and takes its place. No state with opposed spins and no net moment was sought.", "At a charge of +1, DD-RSH-CAM leaves a force of 0.9 eV/Å, net of any in the perfect cell, on an atom, so that state might gain up to some tenths of an eV by relaxing.", "No run was made at a negative charge, since the search stops where PBEsol shows no level of the defect's own for more electrons, so such a state isn't ruled out.", "Each charge's spin was chosen at a k-point that splits degenerate levels, and in PBEsol unless another came close there or a triplet was run as above, so a higher one may be the true one."]}, "run_times": {"this_property": ["Our DFT code, r²SCAN DFPT permittivity and Born charges with their ground state (20 atoms, 36 k-points, further k-points of its own for the field's response): 23 s on 16 vCPUs (AMD EPYC).", "Our DFT code, RPA@r²SCAN dielectric matrix at one q-point with its ground state (20 atoms, 2 k-points, 1,156 empty bands, 150 eV screening cutoff): 34 s on 16 vCPUs (AMD EPYC).", "Our DFT code, DD-RSH-CAM single point (20 atoms, 24 k-points): 67 s on 16 vCPUs (AMD EPYC).", "Our DFT code, DD-RSH-CAM's screened stand-in single point with band energies (20 atoms, 24 k-points, bands at 5 k-points): 2.3 min on 16 vCPUs (AMD EPYC).", "Our DFT code, r²SCAN single point (20 atoms, 36 k-points): 10 s on 4 vCPUs (Intel Xeon).", "Our DFT code, HSE06 single point with band energies (20 atoms, 24 k-points, bands at 5 k-points): 2.0 min on 16 vCPUs (AMD EPYC).", "Our DFT code, r²SCAN single point with band energies (20 atoms, 64 k-points, bands at 4 k-points): 17 s on 4 vCPUs (AMD EPYC).", "Our DFT code, r²SCAN DFPT Γ-point phonons, permittivity and Born charges with their ground state (20 atoms, 36 k-points, further k-points of its own for the field's response): 57 s on 16 vCPUs (AMD EPYC).", "pydefect, finite-size charge corrections, 10 runs: 2 to 3 s each on 4 vCPUs, summing to 23 s.", "Our DFT code, r²SCAN relaxation of a supercell's atoms, to compare its spins, 2 runs (79 atoms, 1 k-point): 2.3 min (3 steps) and 10 min (spin-polarised, 6 steps) on 4 vCPUs (Intel Xeon).", "Our DFT code, DD-RSH-CAM single point of a supercell, to compare its spins, 2 runs (79 atoms, 1 k-point): 4.7 min and 11 min (spin-polarised) on 4 vCPUs (Intel Xeon).", "Its runs, timed or not, include those on the perfect crystal, and the semilocal search for the defect's structures."]}}